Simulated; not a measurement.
{"formula": "ZnP2", "space_group": "P2_1/c", "property": "Raman spectrum", "method": {"name": "harmonic modes at Γ, from force constants, Born charges and Raman tensors by perturbation theory in r²SCAN, with Placzek's formula for a powder's areas at 532 nm and 300 K, off resonance", "program": "The DFT code, with our own scripts for the modes, their symmetries and their areas", "known_error": "In our tests on 40 insulators, half of 110 measured Raman lines were met within 1.4%, and nine in ten within 7%; the line of largest area was the one that is measured strongest in 8 of 10 crystals (whose spectra we took from memory), and no efficiency was set against a measured one."}, "notes": ["Strongest means of largest area. Widths aren't calculated, and a narrow line may stand taller.", "Only a few kinds of bond are examined in naming a mode's motion, so it may also stretch others."], "caution": "Some of these results are doubtful; see the notes after them.", "structure": {"cell": {"a": 8.811, "b": 7.264, "c": 7.533, "beta": 102.34}, "sites": [["Zn", "4e", 0.082, 0.2471, 0.3945], ["Zn", "4e", 0.3923, 0.5962, 0.2243], ["P", "4e", 0.0766, 0.744, 0.8948], ["P", "4e", 0.2351, 0.5191, 0.44], ["P", "4e", 0.242, 0.5157, 0.9282], ["P", "4e", 0.3756, 0.573, 0.7165]], "relaxed_in": "r²SCAN", "starting_structure": "a calculated one from the Materials Project"}, "values": {"lines_allowed_by_symmetry": 36, "strongest_line_cm-1": 434, "strongest_line_percent_of_area": 35, "strongest_line_efficiency_1e-9_per_cm_per_sr": 2000, "total_efficiency_1e-9_per_cm_per_sr": 5700, "lines": [{"frequency_cm-1": 81, "symmetry": "Ag", "area_percent_of_strongest": "<1", "kinetic_energy_and_motion": "Zn 65%, P 35%"}, {"frequency_cm-1": 88, "symmetry": "Bg", "area_percent_of_strongest": "<1", "kinetic_energy_and_motion": "Zn 68%, P 32%"}, {"frequency_cm-1": 95, "symmetry": "Ag", "area_percent_of_strongest": 10, "kinetic_energy_and_motion": "Zn 80%, P 20%"}, {"frequency_cm-1": 97, "symmetry": "Bg", "area_percent_of_strongest": "<1", "kinetic_energy_and_motion": "Zn 75%, P 25%"}, {"frequency_cm-1": 98, "symmetry": "Ag", "area_percent_of_strongest": 1, "kinetic_energy_and_motion": "Zn 64%, P 36%"}, {"frequency_cm-1": 107, "symmetry": "Ag", "area_percent_of_strongest": 8, "kinetic_energy_and_motion": "Zn 66%, P 34%"}, {"frequency_cm-1": 118, "symmetry": "Bg", "area_percent_of_strongest": "<1", "kinetic_energy_and_motion": "Zn 70%, P 30%"}, {"frequency_cm-1": 128, "symmetry": "Ag", "area_percent_of_strongest": 15, "kinetic_energy_and_motion": "Zn 71%, P 29%"}, {"frequency_cm-1": 128, "symmetry": "Bg", "area_percent_of_strongest": "<1", "kinetic_energy_and_motion": "P 56%, Zn 44%"}, {"frequency_cm-1": 132, "symmetry": "Bg", "area_percent_of_strongest": 2, "kinetic_energy_and_motion": "Zn 79%, P 21%"}, {"frequency_cm-1": 134, "symmetry": "Ag", "area_percent_of_strongest": 2, "kinetic_energy_and_motion": "Zn 54%, P 46%"}, {"frequency_cm-1": 139, "symmetry": "Bg", "area_percent_of_strongest": "<1", "kinetic_energy_and_motion": "P 64%, Zn 36%"}, {"frequency_cm-1": 143, "symmetry": "Ag", "area_percent_of_strongest": "<1", "kinetic_energy_and_motion": "Zn 72%, P 28%"}, {"frequency_cm-1": 173, "symmetry": "Bg", "area_percent_of_strongest": "<1", "kinetic_energy_and_motion": "Zn 72%, P 28%"}, {"frequency_cm-1": 197, "symmetry": "Bg", "area_percent_of_strongest": "<1", "kinetic_energy_and_motion": "Zn 57%, P 43%"}, {"frequency_cm-1": 218, "symmetry": "Ag", "area_percent_of_strongest": 3, "kinetic_energy_and_motion": "P 93%"}, {"frequency_cm-1": 232, "symmetry": "Ag", "area_percent_of_strongest": 13, "kinetic_energy_and_motion": "P 61%, Zn 39%; stretches Zn–P"}, {"frequency_cm-1": 264, "symmetry": "Bg", "area_percent_of_strongest": "<1", "kinetic_energy_and_motion": "P 70%, Zn 30%; stretches Zn–P"}, {"frequency_cm-1": 267, "symmetry": "Bg", "area_percent_of_strongest": 3, "kinetic_energy_and_motion": "P 74%, Zn 26%; stretches Zn–P"}, {"frequency_cm-1": 285, "symmetry": "Ag", "area_percent_of_strongest": 7, "kinetic_energy_and_motion": "P 79%, Zn 21%; stretches Zn–P"}, {"frequency_cm-1": 326, "symmetry": "Bg", "area_percent_of_strongest": "<1", "kinetic_energy_and_motion": "P 86%; stretches Zn–P"}, {"frequency_cm-1": 327, "symmetry": "Ag", "area_percent_of_strongest": 2, "kinetic_energy_and_motion": "P 85%, Zn 15%; stretches Zn–P"}, {"frequency_cm-1": 345, "symmetry": "Bg", "area_percent_of_strongest": 4, "kinetic_energy_and_motion": "P 94%; stretches Zn–P"}, {"frequency_cm-1": 352, "symmetry": "Bg", "area_percent_of_strongest": 1, "kinetic_energy_and_motion": "P 91%; stretches Zn–P"}, {"frequency_cm-1": 353, "symmetry": "Ag", "area_percent_of_strongest": 14, "kinetic_energy_and_motion": "P 91%; stretches Zn–P"}, {"frequency_cm-1": 364, "symmetry": "Ag", "area_percent_of_strongest": "<1", "kinetic_energy_and_motion": "P 81%, Zn 19%; stretches Zn–P"}, {"frequency_cm-1": 384, "symmetry": "Ag", "area_percent_of_strongest": 8, "kinetic_energy_and_motion": "P 88%; stretches Zn–P"}, {"frequency_cm-1": 397, "symmetry": "Bg", "area_percent_of_strongest": 5, "kinetic_energy_and_motion": "P 94%; stretches Zn–P"}, {"frequency_cm-1": 430, "symmetry": "Bg", "area_percent_of_strongest": 1, "kinetic_energy_and_motion": "P 97%; stretches P–P and Zn–P"}, {"frequency_cm-1": 434, "symmetry": "Ag", "area_percent_of_strongest": 100, "kinetic_energy_and_motion": "P 98%; stretches P–P and Zn–P"}, {"frequency_cm-1": 436, "symmetry": "Ag", "area_percent_of_strongest": 36, "kinetic_energy_and_motion": "P 100%; stretches P–P"}, {"frequency_cm-1": 443, "symmetry": "Bg", "area_percent_of_strongest": 1, "kinetic_energy_and_motion": "P 99%; stretches P–P"}, {"frequency_cm-1": 448, "symmetry": "Ag", "area_percent_of_strongest": 13, "kinetic_energy_and_motion": "P 99%; stretches P–P"}, {"frequency_cm-1": 457, "symmetry": "Bg", "area_percent_of_strongest": "<1", "kinetic_energy_and_motion": "P 99%; stretches P–P"}, {"frequency_cm-1": 461, "symmetry": "Ag", "area_percent_of_strongest": 28, "kinetic_energy_and_motion": "P 99%; stretches P–P"}, {"frequency_cm-1": 467, "symmetry": "Bg", "area_percent_of_strongest": 1, "kinetic_energy_and_motion": "P 99%; stretches P–P"}], "optical_modes_by_where_symmetry_allows_them": {"Raman": "18Ag + 18Bg", "infrared": "17Au + 16Bu"}, "mean_electronic_permittivity": 9.06}, "ground_state": {"method": "r²SCAN", "program": "dft", "energy_above_hull_meV_per_atom": 0, "magnetic_order": "none"}, "notes_on_the_results": {"notes": ["In the vibration at 434 cm⁻¹, with the largest move of an atom taken as 0.1 Å, the first-order changes of length include −0.01 to +0.17 Å for P–P (2.19 to 2.22 Å long, and changing most at 2.22) and −0.09 to +0.02 Å for Zn–P (2.33 to 2.42 Å long, and changing most at 2.38).", "For the three strongest lines, the sites with at least 15% of the kinetic energy are: P2 (41%), P4 (38%) and P3 (19%) in the Ag line at 434 cm⁻¹; P4 (36%), P3 (32%) and P2 (19%) in the Ag line at 436 cm⁻¹; P1 (55%) and P3 (35%) in the Ag line at 461 cm⁻¹. An element's sites are numbered in the structure's order.", "With a least direct gap of only 0.97 eV in r²SCAN, the Raman strengths are rough, and in our test a gap of 1.2 eV gave ZnO the wrong strongest line. They grow fast as a gap narrows, so any error in the gap shows in them, and a laser of 2.33 eV that is near the real gap, or above it, gives other strengths, by resonance.", "A separate calculation of its harmonic spectrum, by frozen waves, found no imaginary mode at its own wavevectors.", "The remaining notes are on the crystal's structure and ground state.", "At its size, the gap in r²SCAN is typically 20 to 40% too narrow, by our tests, and can be under half the real one."]}, "run_times": {"this_property": ["r²SCAN DFPT Γ-point phonons, permittivity and Born charges with their ground state (24 atoms, 54 k-points, 250-point k-mesh for the density and further k-points of its own for the field's response): 8.6 min on 16 vCPUs (AMD EPYC).", "r²SCAN DFPT Raman tensors and χ⁽²⁾ with their ground state (24 atoms, 36 k-points, 180-point k-mesh for the density and further k-points of its own for the field's response): 19 min on 16 vCPUs (AMD EPYC).", "Together these used 7.3 vCPU-hours."]}}